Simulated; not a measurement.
{"material": "amorphous SiO₂/largely crystalline HfO₂ with an oxide layer of Al", "family": "dipole layers between amorphous silica and largely crystalline hafnia", "design": {"dopant": "Al", "codopant": null, "share": 50}, "added_cations_1e14_per_cm2": {"Al": 7.26}, "method": "Learned potentials made this structure. NEP89 quenched the two films, and PET-MAD relaxed them, and then, with every mass set to 25 u, melted the middle of the stack at 5000 K, held it at 3200 K for 4.5 ps, cooled it to 1400 K in 9 ps and then to 100 K, and relaxed it. r²SCAN at 500 eV (PAW, Γ point, dipole correction) then relaxed it for up to 12 steps, towards 0.12 eV/Å. Atoms tagged 0 stayed where the potentials put them, and those tagged 2 moved as one body. The undoped stacks' and crystalline oxides' values were calculated beforehand in the DFT code, with the same PAW files. A threshold shift is the vacuum step of a blank, which is the same stack with a layer of HfO₂, less this stack's.", "check_against_measurements": "This method missed its check: for six elements, differences between mean shifts were 0.32 V off, where 0.25 was allowed and predicting no change gives 0.44. That supports a large change's direction, and not its size. The other quantities are unchecked. Measured with Al alone, in other stacks: +40 mV for each 10¹⁴/cm² (Suarez-Segovia et al., IEEE Electron Device Letters), and +0.12 V for 0.56 nm of its oxide (Zheng et al., IEEE Transactions on Electron Devices, 2022).", "limits": "There is no silicon channel, gate metal or fixed charge, and the layer was put at the interface by hand. The potentials have no explicit long-range electrostatics. PET-MAD's energies favour large dipoles more than r²SCAN's do, so it probably exaggerates differences between layers. The slab's free faces can set its gap. The melt's height is fixed by an assumed volume for each oxide, which the added thickness mostly repeats.", "note": "This is one small glass. Its step scatters from glass to glass by 0.6 to 1.2 V, depending on the layer, so only the mean of many is a prediction. A state's shares are as the DFT code divides it among the atoms, and another division would give other shares.", "zero_of_the_shifts": "The blank only adds HfO₂ to HfO₂, which should shift nothing, yet its vacuum step lies 0.26 ± 0.05 V from that of the stack with no layer, for an unknown cause. So the zero of these shifts is unsure by about that much, and those from the blank were mostly more negative than the measured ones.", "threshold_shift_of_all_cells_V": {"mean": 0.183, "standard_error": 0.08, "cells": 128, "mean_from_the_stack_with_no_layer": 0.448}, "r2SCAN": {"vacuum_step_hafnia_less_silica_eV": -2.655, "slab_gap_eV": 3.324, "highest_filled_state_shares": {"O": 0.95, "Si": 0.04, "Hf": 0.0, "Al": 0.01}, "lowest_empty_state_shares": {"O": 0.43, "Si": 0.0, "Hf": 0.56, "Al": 0.01}, "threshold_shift_V": 1.111, "largest_force_left_eV_per_angstrom": 0.079, "dopants": {"Al": {"effective_coordination_number": 4.29, "oxygen_bond_angstrom": 1.815, "share_of_its_oxygens_on_Si": 0.35, "share_of_its_oxygens_on_Hf": 0.65}}, "Si_O_Si_bridges": 41, "oxygens_on_one_Si": 14, "O_O_bonds": 0}, "structure_from_the_learned_potentials": {"cell_angstrom": [10.5, 10.5, 29.0], "elements": "O Si Si Si O O O Si O O O O O O O Si O O Si Si O O Si O O Si O O Si O Si O Si O Si O O O Si O O O O O Si Si O O O Si O O O O Si O O Si O O O O O Si O Si O Si Si Si O O O O O Hf O Hf O O Hf Hf Hf Hf Hf O O O Hf O O O O Hf O Hf O O O O O O O O O O O O O Hf O Hf Hf O Hf Hf O O O O Hf Hf O O O Hf O O Hf O Hf Hf Hf O O O Hf O O O O Hf O O O Al Al O Al O O O O Al Al Al Al O O O O O O Al", "tags": "11101010011010101100010010001110100001111110111101101010100001010011101011112111111121212122222122121222122212212221111121112221112222112212212111111111111111111111", "positions_angstrom": [[4.128, 8.284, 14.65], [6.241, 9.208, 10.765], [3.063, 6.183, 10.877], [6.634, 8.382, 7.718], [1.372, 6.44, 16.457], [3.826, 2.789, 9.033], [4.738, 0.516, 13.295], [9.465, 2.589, 8.486], [0.504, 2.255, 8.022], [8.458, 6.401, 13.499], [1.803, 6.85, 10.06], [0.215, 10.23, 7.979], [1.398, 0.443, 12.856], [9.564, 5.928, 6.298], [5.169, 10.449, 10.656], [0.152, 10.073, 6.344], [0.695, 2.817, 11.805], [5.314, 4.027, 11.14], [8.408, 1.641, 6.049], [4.251, 2.934, 7.493], [5.741, 6.997, 7.72], [8.996, 6.565, 16.139], [5.97, 5.375, 7.641], [7.142, 5.053, 6.577], [9.105, 4.449, 12.012], [5.689, 0.572, 6.311], [8.088, 7.968, 7.174], [10.138, 7.206, 8.609], [0.564, 1.178, 11.704], [9.689, 6.892, 11.139], [5.884, 5.38, 10.475], [8.391, 1.663, 7.684], [3.919, 3.382, 10.572], [6.766, 9.087, 9.16], [2.854, 0.858, 6.356], [1.548, 0.157, 5.684], [4.211, 0.313, 5.641], [1.117, 0.775, 10.216], [0.225, 6.473, 9.934], [7.137, 6.059, 11.215], [4.563, 6.308, 10.167], [2.762, 4.951, 14.795], [2.819, 4.538, 10.855], [4.683, 4.481, 7.194], [8.95, 0.341, 15.038], [1.313, 5.554, 15.064], [5.004, 5.247, 16.402], [9.317, 2.609, 10.078], [3.076, 2.492, 6.432], [4.408, 5.034, 14.83], [0.23, 4.839, 10.014], [6.43, 4.784, 9.076], [1.646, 9.308, 15.574], [9.149, 4.119, 8.089], [8.579, 6.014, 11.955], [2.651, 0.53, 7.967], [3.12, 6.891, 12.294], [9.586, 7.378, 7.075], [9.504, 0.503, 5.65], [8.792, 3.213, 5.65], [6.974, 1.133, 5.46], [3.887, 2.072, 11.52], [6.045, 9.573, 6.805], [5.132, 1.064, 11.811], [5.433, 1.809, 7.347], [8.686, 4.574, 6.595], [7.604, 9.716, 11.526], [7.923, 0.594, 12.29], [10.115, 3.712, 10.991], [1.196, 0.878, 8.601], [6.691, 1.619, 11.921], [10.424, 8.464, 6.178], [8.517, 2.727, 19.906], [5.116, 4.886, 19.311], [8.176, 10.279, 19.314], [0.027, 8.016, 15.616], [10.238, 1.283, 21.725], [1.216, 6.568, 18.439], [4.876, 10.409, 19.248], [1.146, 2.729, 17.325], [3.424, 3.542, 19.327], [10.357, 3.013, 19.034], [10.039, 9.492, 19.384], [6.575, 9.006, 19.185], [6.738, 5.062, 23.113], [8.548, 7.767, 19.724], [4.99, 9.014, 23.478], [4.833, 7.779, 19.81], [4.99, 7.646, 22.007], [2.794, 5.406, 18.639], [3.234, 3.811, 21.527], [6.738, 6.53, 21.719], [10.242, 3.811, 21.53], [10.238, 5.06, 23.116], [3.236, 1.282, 21.722], [6.481, 3.489, 16.297], [4.985, 3.765, 23.478], [1.491, 9.01, 23.479], [9.13, 2.753, 17.29], [10.237, 6.53, 21.723], [6.599, 7.207, 18.021], [1.49, 3.764, 23.49], [1.487, 0.953, 23.54], [8.488, 0.957, 23.539], [0.607, 6.712, 14.198], [8.485, 6.208, 23.537], [6.745, 3.809, 21.53], [4.989, 0.955, 23.532], [10.2, 5.282, 18.7], [4.989, 2.396, 22.006], [6.746, 9.059, 21.524], [4.263, 1.476, 14.87], [1.488, 7.645, 22.004], [1.487, 6.207, 23.537], [8.489, 7.647, 22.005], [8.456, 6.421, 18.076], [5.01, 2.503, 19.999], [10.276, 8.147, 17.768], [6.381, 9.755, 17.454], [1.446, 8.02, 19.836], [10.238, 10.307, 23.11], [3.266, 9.296, 19.377], [1.642, 2.723, 19.896], [3.962, 0.069, 16.495], [3.24, 6.531, 21.723], [6.741, 10.311, 23.109], [10.24, 9.06, 21.523], [10.156, 0.942, 18.823], [6.682, 3.518, 19.495], [8.606, 0.19, 16.565], [1.488, 2.398, 22.014], [8.49, 2.4, 22.012], [3.237, 10.307, 23.109], [8.493, 3.765, 23.488], [10.195, 1.475, 14.959], [7.38, 4.687, 17.948], [3.237, 5.06, 23.114], [6.742, 1.282, 21.719], [4.876, 3.456, 14.753], [4.99, 6.207, 23.54], [8.492, 9.014, 23.48], [4.732, 6.44, 18.134], [3.238, 9.059, 21.522], [2.058, 0.022, 18.432], [6.73, 2.009, 18.098], [2.383, 1.343, 17.235], [4.541, 7.514, 13.126], [3.817, 2.317, 17.73], [8.895, 5.361, 14.789], [7.853, 4.013, 15.115], [5.926, 1.57, 15.946], [3.361, 8.014, 17.626], [9.901, 9.588, 14.556], [1.107, 0.271, 14.543], [10.401, 2.844, 16.068], [3.368, 8.944, 16.003], [5.381, 0.708, 17.562], [7.814, 0.548, 13.94], [5.562, 8.204, 11.83], [0.077, 4.425, 15.17], [9.478, 0.888, 11.989], [5.134, 5.949, 13.79], [2.256, 1.426, 15.364], [8.418, 1.143, 18.042]]}, "structure_after_r2SCAN": {"cell_angstrom": [10.5, 10.5, 29.0], "elements": "O Si Si Si O O O Si O O O O O O O Si O O Si Si O O Si O O Si O O Si O Si O Si O Si O O O Si O O O O O Si Si O O O Si O O O O Si O O Si O O O O O Si O Si O Si Si Si O O O O O Hf O Hf O O Hf Hf Hf Hf Hf O O O Hf O O O O Hf O Hf O O O O O O O O O O O O O Hf O Hf Hf O Hf Hf O O O O Hf Hf O O O Hf O O Hf O Hf Hf Hf O O O Hf O O O O Hf O O O Al Al O Al O O O O Al Al Al Al O O O O O O Al", "tags": "11101010011010101100010010001110100001111110111101101010100001010011101011112111111121212122222122121222122212212221111121112221112222112212212111111111111111111111", "positions_angstrom": [[4.288, 8.221, 14.612], [6.27, 9.229, 10.736], [3.08, 6.157, 10.892], [6.634, 8.382, 7.718], [1.597, 6.46, 16.302], [3.826, 2.789, 9.033], [4.869, 0.48, 13.26], [9.465, 2.589, 8.486], [0.504, 2.255, 8.022], [8.548, 6.458, 13.474], [1.826, 6.824, 10.072], [0.215, 10.23, 7.979], [1.515, 0.44, 12.79], [9.564, 5.928, 6.298], [5.215, 10.48, 10.617], [0.152, 10.073, 6.344], [0.707, 2.815, 11.808], [5.346, 4.004, 11.139], [8.408, 1.641, 6.049], [4.251, 2.934, 7.493], [5.741, 6.997, 7.72], [9.227, 6.534, 16.033], [5.97, 5.375, 7.641], [7.142, 5.053, 6.577], [9.157, 4.47, 12.039], [5.689, 0.572, 6.311], [8.088, 7.968, 7.174], [10.138, 7.206, 8.609], [0.626, 1.175, 11.684], [9.723, 6.899, 11.118], [5.906, 5.364, 10.482], [8.391, 1.663, 7.684], [3.944, 3.368, 10.573], [6.766, 9.087, 9.16], [2.854, 0.858, 6.356], [1.548, 0.157, 5.684], [4.211, 0.313, 5.641], [1.161, 0.783, 10.203], [0.248, 6.466, 9.913], [7.17, 6.043, 11.209], [4.574, 6.272, 10.179], [2.963, 4.939, 14.694], [2.842, 4.512, 10.898], [4.683, 4.481, 7.194], [9.12, 0.359, 14.959], [1.516, 5.56, 14.92], [5.234, 5.266, 16.269], [9.311, 2.62, 10.084], [3.076, 2.492, 6.432], [4.608, 5.036, 14.706], [0.246, 4.832, 10.007], [6.43, 4.784, 9.076], [1.824, 9.311, 15.483], [9.149, 4.119, 8.089], [8.615, 6.034, 11.934], [2.651, 0.53, 7.967], [3.163, 6.862, 12.313], [9.586, 7.378, 7.075], [9.504, 0.503, 5.65], [8.792, 3.213, 5.65], [6.974, 1.133, 5.46], [3.936, 2.066, 11.544], [6.045, 9.573, 6.805], [5.21, 1.078, 11.775], [5.433, 1.809, 7.347], [8.686, 4.574, 6.595], [7.622, 9.711, 11.531], [7.993, 0.593, 12.255], [10.131, 3.711, 10.988], [1.196, 0.878, 8.601], [6.769, 1.632, 11.891], [10.424, 8.464, 6.178], [8.784, 2.754, 19.784], [5.391, 4.907, 19.146], [8.442, 10.291, 19.169], [0.203, 8.009, 15.467], [10.513, 1.34, 21.599], [1.504, 6.614, 18.283], [5.141, 10.44, 19.13], [1.404, 2.75, 17.213], [3.685, 3.584, 19.192], [10.627, 3.066, 18.908], [10.326, 9.516, 19.236], [6.848, 9.024, 19.04], [7.013, 5.119, 22.987], [8.835, 7.795, 19.614], [5.264, 9.071, 23.352], [5.096, 7.807, 19.686], [5.264, 7.703, 21.881], [3.065, 5.444, 18.507], [3.509, 3.869, 21.401], [7.013, 6.587, 21.593], [10.516, 3.869, 21.404], [10.512, 5.118, 22.99], [3.511, 1.34, 21.596], [6.688, 3.506, 16.18], [5.26, 3.822, 23.352], [1.766, 9.068, 23.353], [9.398, 2.782, 17.195], [10.512, 6.588, 21.597], [6.88, 7.213, 17.922], [1.765, 3.821, 23.364], [1.762, 1.011, 23.414], [8.763, 1.014, 23.413], [0.762, 6.691, 14.054], [8.759, 6.266, 23.411], [7.02, 3.867, 21.404], [5.264, 1.012, 23.406], [10.496, 5.311, 18.581], [5.263, 2.453, 21.88], [7.02, 9.116, 21.398], [4.432, 1.512, 14.784], [1.762, 7.703, 21.878], [1.762, 6.264, 23.411], [8.764, 7.705, 21.879], [8.736, 6.424, 17.959], [5.269, 2.55, 19.878], [10.519, 8.15, 17.625], [6.575, 9.729, 17.311], [1.707, 8.055, 19.714], [10.513, 10.365, 22.984], [3.537, 9.322, 19.262], [1.911, 2.774, 19.778], [4.146, 0.084, 16.417], [3.515, 6.589, 21.597], [7.015, 10.368, 22.983], [10.515, 9.117, 21.397], [10.419, 0.975, 18.726], [6.949, 3.531, 19.363], [8.812, 0.22, 16.495], [1.762, 2.456, 21.888], [8.765, 2.457, 21.886], [3.512, 10.364, 22.983], [8.768, 3.823, 23.362], [10.375, 1.479, 14.87], [7.651, 4.7, 17.825], [3.512, 5.117, 22.988], [7.016, 1.339, 21.593], [5.079, 3.463, 14.636], [5.265, 6.265, 23.414], [8.766, 9.071, 23.354], [5.006, 6.47, 17.997], [3.512, 9.116, 21.396], [2.276, 0.022, 18.35], [6.983, 2.015, 17.987], [2.62, 1.34, 17.146], [4.63, 7.498, 13.055], [4.055, 2.333, 17.619], [9.103, 5.348, 14.659], [8.059, 4.004, 15.006], [6.104, 1.588, 15.851], [3.567, 8.022, 17.532], [10.052, 9.595, 14.47], [1.278, 0.265, 14.47], [10.651, 2.85, 15.956], [3.543, 8.957, 15.92], [5.62, 0.716, 17.438], [7.945, 0.569, 13.908], [5.58, 8.202, 11.754], [0.29, 4.422, 15.058], [9.551, 0.84, 11.945], [5.306, 5.944, 13.646], [2.434, 1.422, 15.28], [8.692, 1.191, 17.956]]}, "run_times": ["melt and quench of 2 cells with the learned potential PET-MAD, 64 runs (164 atoms): 2,243 to 5,578 s each on 4 vCPUs (AMD EPYC, Intel Xeon).", "r²SCAN relaxation, 128 runs (164 atoms): 92 to 671 s each on 16 vCPUs (AMD EPYC, Intel Xeon).", "HSE06 single point, 4 runs (164 atoms): 344 to 856 s each on 16 vCPUs (AMD EPYC, Intel Xeon)."]}